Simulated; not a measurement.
{"fragment": "Cp", "formula": "C5H5", "covered_by": "Si*, 25 in the cell, or 15.8 a nm²", "abbreviations": {"Cp": "cyclopentadienyl, C5H5"}, "face": "PtSi(011)", "about": "Part of a network of reactions for the thermal atomic layer deposition of PtSi on itself. The slab was cut from the crystal at rev-vdW-DF2's lattice (a = 5.657, b = 3.626, c = 5.967 Å), and is 8.2 Å thick, with its lowest 50% of atoms held and Si outermost. In rev-vdW-DF2 it had the lowest surface energy of 37 endings of 9 low-index faces that aren't polar, each in its smallest cell, at chemical potentials midway between those of the film's equilibria with its two neighbouring solids. In rev-vdW-DF2's tests of this slab with Cl, CO and an adatom, a finer k-mesh than the energies' moved an energy of adsorption by up to 0.02 eV (1.4%), and more held layers by 0.11 eV (9.7%), where the percentages are of those energies' mean size.", "method": "Plane-wave PAW DFT in our DFT code. rev-vdW-DF2 made the structures and vibrations, from starts that learned potentials proposed, and r²SCAN+rVV10, optB88-vdW and RPBE are single points on those structures. optB88-vdW is close kin to rev-vdW-DF2, so their agreement shows little. RPBE has no dispersion, so it binds large fragments too weakly, to the slab and to each other. A star marks what is adsorbed. Energies are electronic, with no zero-point energy unless they say so. PET-MAD ran with D3 dispersion. The slab is Pt48Si48, with its lowest 48 atoms held, in a cell of 1.58 nm² by 27.5 Å, with a dipole correction. Its k-mesh is 2×2 shifted for structures and 2×2 shifted for energies, which are extrapolated from a Gaussian smearing of 0.2 eV. Each energy had a search for lower electronic states. rev-vdW-DF2's also tested for a magnet, and the other methods have spin only where it found one. In a bond or a structure the slab's atoms are marked (s) and the layer's (l), and z is from the slab's highest atom under the layer alone. Atoms count as bonded within 1.22 times the sum of their covalent radii plus 0.1 Å, and hollows of different stacking aren't told apart. Wavenumbers are with the slab held still, so by the reduced mass the stretch of a bond to one of its atoms is too low, by up to about half where that atom is much the lighter. The layer is held still too, so the stretch of a heavy atom's bond to one of its light atoms can be several times too low. The layer serves as the surface. Its atoms stay near their places in the lowest arrangement found in which all touch the slab, and none of the slab's moves by over about 1.8 Å. Each energy is taken against that layer alone. Whatever the equation names is added to the whole layer. Whether such a layer would form, or last at a process's temperature, isn't tested here.", "the_layer_alone_in_rev-vdW-DF2": {"copies_by_their_bonds": {"Si to 1 Pt and 1 Si": 13, "Si to 1 Si": 7, "Si to 1 Pt and 2 Si": 2, "Si to 2 Pt and 1 Si": 2, "no bond to the slab": 1}, "contacts_of_bonding_length_between_copies": {"Si–Si": 39}, "it_rebuilds_the_face": "It moves atoms of the slab by up to about 0.8 Å."}, "known_errors": ["Against 9 binding energies of H, O and small molecules on Ru, Rh and Ir, derived from measurements, the mean absolute error was 0.33 eV (29% of the mean size) in rev-vdW-DF2, 0.49 (43%) in r²SCAN+rVV10, 0.33 (29%) in optB88-vdW and 0.29 (25%) in RPBE. In rev-vdW-DF2, all of them were too strong. RPBE's error is mostly that of NH₃ and two alkanes, which it binds too weakly or not at all. In rev-vdW-DF2, 7 differences between them of over 0.2 eV (0.61 on average) were 25% off, and 100% had the right sign. So rev-vdW-DF2 missed our pass mark (0.2 eV and 25%, with differences under 50% off and 85% right in sign). Trends between faces are barely tested. No measured case had a halogen, a precursor or a large ligand, or was on Mo or a compound.", "That check is of clean faces. Among spectators only two values were checked, water's binding among O on Ru and CO's barrier to burning among O on Rh (with 0.44 of a layer, against the measured 0.5), and the mean absolute error was 0.18 eV (20% of the mean size) in rev-vdW-DF2, 0.33 (37%) in r²SCAN+rVV10, 0.18 (21%) in optB88-vdW and 0.27 (30%) in RPBE. These are too few for a pass.", "A lower arrangement may exist. A fragment that is no step's reactant has seldom had such a start.", "Of 161 random states and tops on covered faces, a search twice as long from another seed found one lower by over 0.1 eV for 29 (18%), by 1.12 eV at most, and only a higher one for 25. It found one for 1 of the 2 that had none.", "In 14 random cases with no spin in the narrower cells, VASP's r²SCAN+rVV10 gave the saddles' heights over their two ends within 0.008 eV of this program's on average (1.0% of their mean size), and 0.04 eV at worst."], "search": "The learned potential PET-MAD relaxed 112 starts, and then 96 changes to the lowest. Another learned potential relaxed the lowest again, with more starts. DFT relaxed 5 of the proposed structures.", "reaction": "5 CH4(g) → (Cp)* + 7.5 H2(g)", "its_energy_eV": {"covered": {"rev-vdW-DF2": 4.82, "r²SCAN+rVV10": 5.47, "optB88-vdW": 4.6, "RPBE": 6.25, "range": "1.65 eV, 31% of their mean size (0.87 eV without RPBE)", "signs": "agree"}, "clean": {"rev-vdW-DF2": 4.78, "r²SCAN+rVV10": 5.26, "optB88-vdW": 4.82, "RPBE": 6.2}}, "rise_from_the_clean_face_eV": {"rev-vdW-DF2": 0.04, "r²SCAN+rVV10": 0.2, "optB88-vdW": -0.22, "RPBE": 0.05, "range": "0.42 eV, 329% of their mean size (0.42 eV without RPBE)", "signs": "differ"}, "in_rev-vdW-DF2": {"bonded": "C to 1 Si (×3)", "bonded_on_the_clean_face": "C to 1 Si (×2); C to 1 Pt", "bonds_to_the_slab_Å": {"C5–Si(l)": [1.94], "C7–Si(l)": [1.94], "C9–Si(l)": [1.95]}, "own_bonds_Å": {"C1–C3": 1.34, "C3–C5": 1.5, "C5–C7": 1.57, "C1–C9": 1.5, "C7–C9": 1.57}, "bader_charge_e": -1.76, "bader_charges_e": {"C1": -0.05, "C3": -0.05, "C5": -0.58, "C7": -0.62, "C9": -0.58}, "work_function_eV": {"the_layer_alone": 4.58, "with_it": 4.2}, "structure_Å": "C1 0.00 0.00 4.84; H2 0.31 -0.92 5.34; C3 -1.24 0.51 4.87; H4 -2.09 0.06 5.39; C5 -1.38 1.75 4.04; H6 -1.90 2.57 4.55; C7 0.11 2.11 3.69; H8 0.45 2.89 4.41; C9 0.94 0.80 3.99; H10 1.88 1.04 4.51; Si(l) -2.29 1.32 2.38; Si(l) 0.35 2.97 1.97; Si(l) 1.39 -0.13 2.34"}, "doubts": ["Some of these results are doubtful; see the notes after them."], "notes_on_the_results": {"doubts": ["(Cp)* moves an atom of the slab or the layer by 1.2 Å, so it doesn't simply lie on the face as that was cut.", "In rev-vdW-DF2 1 of 5 starts of (Cp)* didn't stay as they were. The lowest of those moved an atom of the surface by 1.6 Å, 0.11 eV above the given state."]}, "run_times": ["a search for a fragment's layers with the learned potential PET-MAD (124 atoms): 2,722 s on 16 vCPUs (AMD EPYC).", "anneals by molecular dynamics, and relaxations with a learned potential, and not DFT (121 atoms): 119 s on one shared H100.", "relaxations with a learned potential, and not DFT, 2 runs (121 to 131 atoms): 1 to 52 s each on one shared H100.", "rev-vdW-DF2 relaxation of a slab in our DFT code, 10 runs (121 to 131 atoms): 138 to 714 s each on 16 vCPUs (AMD EPYC, Intel Xeon).", "rev-vdW-DF2 single point on a slab in our DFT code, with a search for lower electronic states, 4 runs (121 to 131 atoms): 43 to 760 s each on 16 vCPUs (AMD EPYC, Intel Xeon).", "a search for a fragment's poses with the learned potential PET-MAD (131 atoms): 933 s on 16 vCPUs (AMD EPYC).", "r²SCAN+rVV10 single point on a slab in our DFT code, with a search for lower electronic states, 2 runs (121 to 131 atoms): 215 to 398 s each on 16 vCPUs (Intel Xeon).", "optB88-vdW single point on a slab in our DFT code, with a search for lower electronic states, 2 runs (121 to 131 atoms): 41 to 129 s each on 16 vCPUs (AMD EPYC, Intel Xeon).", "RPBE single point on a slab in our DFT code, with a search for lower electronic states, 2 runs (121 to 131 atoms): 58 to 62 s each on 16 vCPUs (Intel Xeon).", "rev-vdW-DF2 force constants of an adsorbate by finite differences in our DFT code, 2 runs (131 atoms): 1,403 to 2,284 s each on 16 vCPUs (Intel Xeon)."]}